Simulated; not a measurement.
{"formula": "PdSbAs", "space_group": "P2_13", "property": "relaxed structure and formation energy", "method": {"name": "r²SCAN", "program": "dft", "known_error": "On compounds other than oxides and halides in our tests, it missed measured formation enthalpies by 0.06 eV per atom and volumes by 1.6% on average. Its competing phases and elements may have used any of our builds. Put on one zero, their energies agreed within 0.13 meV per atom in nine of ten, but about one magnetic run in fifty ended in another state."}, "notes": ["A learned potential took the relaxation's first steps, and DFT finished it. No distortion of lower symmetry was looked for, except any that an order of spins or orbitals brings, so the crystal may be unstable against one.", "The values with spin–orbit coupling rest on a further run, with no atom moved. All the others leave it out.", "The hull is built from a list of measured and predicted phases of these elements, in the same method. Most of those were relaxed by a learned potential and then loosely by DFT, which in a few left the potential's cell as it was.", "In our tests the cohesive energies of 22 transition metals missed by 0.4 eV per atom on average, and a compound carries its elements' errors in proportion.", "The states at the Fermi level are averaged over about 0.1 eV.", "The formation energy is relative to fcc Pd (ferromagnetic in r²SCAN, unlike the real metal; the moments lower that metal by about 10 meV per Pd atom), rhombohedral Sb and black As (not its usual form).", "Our list of phases has no other structure of this formula, so none was compared.", "The relaxed crystal is itself among the listed phases, one from the Materials Project."], "structure": {"cell": {"a": 6.28}, "sites": [["Pd", "4a", 0.0091, 0.0091, 0.0091], ["Sb", "4a", 0.3807, 0.3807, 0.3807], ["As", "4a", 0.6229, 0.6229, 0.6229]], "relaxed_in": "r²SCAN", "before_relaxation": {"source": "a calculated one from the Materials Project", "space_group": "P2_13", "cell": {"a": 6.278}, "sites": [["Pd", "4a", 0.0089, 0.0089, 0.0089], ["Sb", "4a", 0.3804, 0.3804, 0.3804], ["As", "4a", 0.6231, 0.6231, 0.6231]]}}, "values": {"formation_energy_eV_per_atom": -0.334, "energy_above_hull_meV_per_atom": 11, "cohesive_energy_eV_per_atom": 3.51, "band_gap_eV": 0.0, "states_at_fermi_level_per_eV_per_atom": 0.25, "unenhanced_sommerfeld_coefficient_mJ_per_K2_per_mol_of_atoms": 0.58, "density_g_per_cm3": 8.13, "volume_Å3_per_atom": 20.64, "magnetic_order": "none", "formation_energy_with_spin_orbit_eV_per_atom": -0.332, "band_gap_with_spin_orbit_eV": 0.0, "states_at_fermi_level_with_spin_orbit_per_eV_per_atom": 0.24, "dimensions_of_bonding": 3, "is_polar": false, "nearest_neighbours_Å": {"Pd–As": 2.56, "Sb–As": 2.63}, "neighbours": {"Pd": "3 As at 2.56 Å and 3 Sb at 2.67 Å", "Sb": "1 As at 2.63 Å and 3 Pd at 2.67 Å [6 more As at 3.51 to 3.55 Å]", "As": "3 Pd at 2.56 Å and 1 Sb at 2.63 Å"}, "shortest_distances_of_other_pairs_Å": {"Sb–Sb": 3.85}, "lowest_mixture_of_other_formulas": [{"formula": "PdAs2", "space_group": "Pa-3", "share_of_atoms": 0.5, "formation_energy_eV_per_atom": -0.345, "structure_is_from": "the Materials Project"}, {"formula": "PdSb2", "space_group": "Pa-3", "share_of_atoms": 0.5, "formation_energy_eV_per_atom": -0.344, "structure_is_from": "the Materials Project"}], "energy_above_that_mixture_meV_per_atom": 11}, "notes_on_the_results": {"notes": ["Through its 3 As, Pd shares corners with 6 Pd (Pd–As–Pd 117°). That count leaves out Sb.", "No lower state came from starting with parallel spins.", "It has no gap, as the valence and conduction bands overlap, by at least 0.50 eV.", "With spin–orbit coupling it has no gap, as the valence and conduction bands overlap by at least 0.50 eV. Without it there is none, as they overlap by at least 0.50 eV. The two overlaps come from different k-points, so a change in them needn't all be the coupling's."]}, "run_times": {"relaxation_and_ground_state": ["r²SCAN single point, 5 runs (12 atoms): from 8 s (128 k-points, light settings) to 22 s (432 k-points) on 4 vCPUs (AMD EPYC), summing to 86 s.", "r²SCAN relaxation (12 atoms, 250 k-points, 4 steps): 13 s on 16 vCPUs (AMD EPYC).", "r²SCAN single point with band energies, 2 runs (12 atoms, 250 k-points): 13 s (bands at 60 k-points) and 27 s (bands at 197 k-points) on 16 vCPUs (AMD EPYC).", "r²SCAN single point with band energies, 2 runs (12 atoms, 250 k-points): 23 s (bands at 12 k-points) and 23 s (bands at 10 k-points) on 4 vCPUs (AMD EPYC).", "r²SCAN single point with density of states (12 atoms, 5×5×5 k-mesh, 10×10×10 k-mesh for the density of states): 12 s on 16 vCPUs (AMD EPYC).", "r²SCAN+SOC single point with density of states (12 atoms, 5×5×5 k-mesh, 10×10×10 k-mesh for the density of states): 33 s on 16 vCPUs (AMD EPYC).", "r²SCAN+SOC single point with band energies, 2 runs (12 atoms, 5×5×5 k-mesh, bands at 10 k-points): 15 to 18 s each on 16 vCPUs (AMD EPYC).", "Together these used 44 vCPU-minutes."]}}